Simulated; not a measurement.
{"formula": "Rb4Mg2PbSn", "space_group": "Amm2", "property": "refractive index and optical absorption", "method": {"name": "r²SCAN with spin–orbit coupling, by independent particles, with the shift that would give HSE06's gap without the coupling, and without excitons, local fields or phonons", "program": "dft", "known_error": "In our tests it missed 15 measured gaps of compounds of Tl, Pb or Bi by 0.4 eV on average, mostly too low, and eight refractive indices were 4% too high."}, "notes": ["Each transition is smeared by 0.1 eV, which limits how well an onset is placed.", "The remaining notes are on the crystal's structure and ground state.", "Without spin–orbit coupling, the gap in r²SCAN of a compound of Pb, Bi or Po can be far wider than the real one, as it is in PbTe and Bi₂Te₃."], "caution": "Some of these results are doubtful; see the notes after them.", "values": {"refractive_index_at_long_wavelengths": 3.48, "electronic_permittivity": 12.1, "refractive_index_at_589_nm": 2.8, "refractive_index_at_589_nm_by_polarisation": {"along a": 3.26, "along b": 2.08, "along c": 2.99}, "birefringence_at_long_wavelengths": 0.626, "birefringence_at_589_nm": 1.18, "abbe_number": null, "onset_of_direct_absorption_at_1_per_μm_eV": 0.63, "onset_above_band_gap_eV": 0.4, "onset_of_direct_absorption_at_10_per_μm_eV": 1.26, "direct_absorption_at_589_nm_per_μm": 63, "efficiency_of_an_ideal_solar_cell_0.5_μm_thick_by_direct_absorption_percent": 2.0}, "structure": {"cell": {"a": 6.723, "b": 11.582, "c": 8.994}, "sites": [["Rb", "4d", 0, 0.1688, 0], ["Rb", "4e", 0.5, 0.1706, 0.2731], ["Mg", "4c", 0.2511, 0, 0.6397], ["Pb", "2a", 0, 0, 0.387], ["Sn", "2b", 0.5, 0, 0.8881]], "relaxed_in": "r²SCAN", "starting_structure": "a calculated one from the Open Quantum Materials Database"}, "ground_state": {"method": "r²SCAN", "program": "dft", "energy_above_hull_meV_per_atom": 0, "magnetic_order": "none"}, "notes_on_the_results": {"notes": ["Every transition is moved up by 0.04 eV, which without the coupling would make the least direct gap 0.52 eV, as in HSE06. The coupling narrows r²SCAN's least direct gap by 0.10 eV, to 0.38 eV, which the shift makes 0.42 eV. It narrows r²SCAN's band gap by 0.02 eV, and the same change turns the 0.24 eV in HSE06 into 0.23 eV.", "Some polarisation reaches 1 per μm at 0.52 eV, and at 0.75 eV all of them do, a spread of 0.23 eV. By axis, it is first reached at 0.52 eV along a, 0.62 eV along b and 0.75 eV along c.", "Up to 7 eV, the mean ε₂, smoothed by 0.1 eV, has peaks of 20 at 1.9 eV and 6.2 at 3.9 eV.", "Light of 589 nm lies above the direct gap, so the index there is the real part of a complex one, which we haven't tested and which can change fast with the wavelength. The mean index doesn't rise from 656 nm to 486, where it is 3.65 and 1.73, so it has no Abbe number.", "Sunlight (AM1.5G) offers 69.0 mA/cm² above the band gap of 0.23 eV, of which a film 500 nm thick on a mirror, with no reflection at its front, absorbs 63.0 by direct transitions. With only the radiative loss of a perfect absorber with that gap, a film's efficiency would be 2.0%.", "Without the coupling, by the same functional and shift, absorption would reach 1 per μm at 0.73 eV, which is 0.49 eV above its band gap of 0.24 eV; the spread between polarisations would be 0.23 eV; at 589 nm the absorption would be 71 per μm and the index 2.93; a film's efficiency would be 2.3%.", "The coupling could be strong enough here to have inverted the bands, which this crystal's symmetry wouldn't show. If it has, this isn't an ordinary insulator's spectrum.", "The onsets share the error of HSE06's gap. In our tests on 27 semiconductors to which it gave under 1 eV, HSE06 missed the measured gap by 0.2 eV on average."]}, "run_times": {"this_property": ["r²SCAN single point, 2 runs (8 atoms): 14 s (32 k-points) and 28 s (144 k-points) on 4 vCPUs (Intel Xeon).", "HSE06 single point with band energies, 2 runs (8 atoms, 54 k-points): 33 s (bands at 6 k-points) and 52 s (bands at 4 k-points) on 16 vCPUs (Intel Xeon).", "r²SCAN+SOC single point with band energies (8 atoms, 48 k-points, with a search for the band edges over many further k-points): 6 s on 16 vCPUs (AMD EPYC).", "r²SCAN+SOC ground state and band symmetries (8 atoms, 4×4×4 k-mesh): 26 s on 16 vCPUs (AMD EPYC).", "r²SCAN+SOC single point with independent-particle optics (8 atoms, 105 k-points, 2,835-point k-mesh for the optics, 200 bands): 5.1 min on 16 vCPUs (AMD EPYC).", "r²SCAN single point with independent-particle optics (8 atoms, 105 k-points, 2,835-point k-mesh for the optics, 100 bands): 57 s on 16 vCPUs (AMD EPYC).", "r²SCAN single point with independent-particle optics (8 atoms, 90 k-points, 100 bands, k·p interpolation between the k-points): 2.0 min on 4 vCPUs (Intel Xeon).", "Together these used 2.3 vCPU-hours."]}}